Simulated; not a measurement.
{"reaction": "[Cu(H₂O)₄]⁺ + C₂H₄NO₂⁻ ⇌ [Cu(C₂H₄NO₂)(H₂O)] + 3 H₂O", "what": "Binding of C₂H₄NO₂⁻, to give Cu(I) with 1 × glycinate, at a net charge of 0", "ligand": {"name": "glycinate", "as_a_neutral_molecule": "C₂H₅NO₂", "SMILES_without_its_movable_protons,_and_with_its_donors_numbered": "[NH2:1]CC([O-:2])=[O:3]"}, "about": "An equilibrium in water at 25 °C and infinite dilution, of the sort that decides what wet etches, cleans and polishes dissolve and keep in solution. A complex here has one central atom, and is given in its lowest form found, with whatever number of bound waters that has. Ions and ligands are crossed to fill series, so many of these species would really precipitate, polymerise or react further, or form too slowly to be seen, and none of that is considered.", "series": ["Binding of C₂H₄NO₂⁻, to give M(I) with 1 × glycinate, at a net charge of 0", "Binding of L, with a charge of −1, to give Cu(I) with 1 × L, at a net charge of 0", "Binding of C₂H₄NO₂⁻, to give Cu(I) with n × glycinate, at a net charge of +1 − n"], "method": {"solvent": "There are two models of the water, both inside a continuum. The fuller one gives each solute 12 explicit outer waters, beyond any that are bound to its centre. The other has no outer waters. The continuum has no hydrogen bonds, and hydrates small or highly charged ions too weakly, so without outer waters a reaction that neutralises charge is often too favourable by many powers of ten.", "structures": "The learned potential OrbMol-v2, with a cheap continuum and corrections from DFT, searched the number of bound waters, the donors, the protons' places, the shape and the conformation. The lowest forms were then relaxed in B3LYP-D4 by PySCF, in C-PCM water with SMD's radii, with def2-SVP on H to F, def2-TZVP on heavier atoms (less the main groups' f functions), and diffuse functions on N, chalcogens and halogens. They were ranked by their free energy in ωB97M-V, the main method, less 8 kJ/mol for each bound water, which is our estimate of its gain from outer waters. The lowest was given outer waters, as were any close second and any likely form with one or two more bound waters, which may last only among outer ones. The lowest of those was then taken, by that method and the potential's vibrations, or by DFT's own where those were in doubt. It's used in every method. The model with no outer waters uses the form from which that cluster was begun, which needn't be its own lowest. Except under its clusters, a species is described below as it is with no outer waters.", "outer_waters": "The learned potential searched about 250 arrangements of the outer waters on that form, and B3LYP-D4 relaxed the whole of the likeliest cluster in which the solute keeps its protons and ligands. Its vibrations are from one-sided differences of DFT's forces, less the potential's estimate of their anharmonic error. A solute X has the chemical potential of X(H₂O)₁₂, less that of (H₂O)₁₂ at a twelfth of the liquid's concentration. One minimum so stands for the liquid's many arrangements. Bound waters may come off as it relaxes, which leaves more than 12 outer ones, and those further ones are subtracted at water's own chemical potential. The solute's conformation isn't searched again among the waters, so it may keep an inner hydrogen bond that they would really open. A free ligand, or an ion with only water's ligands, usually has the mean of two or three independent searches. Any CCSD(T) value with outer waters is ωB97M-V's, plus what CCSD(T) changes in the reaction without them, in which each proton is for this counted as H₃O⁺ less H₂O. There is none if a species has another form among the waters.", "free_energies": "All methods share the terms for nuclear motion: a rigid rotor with B3LYP-D4's unscaled harmonic vibrations, from differences of its forces, with Grimme's free-rotor entropy for modes under about 100 cm⁻¹. Small imaginary wavenumbers, which waters' nearly free turns often give, count as real. The terms include the spin's multiplicity and the symmetry number, which for a complex and its clusters is that of its donors on the nearest ideal polyhedron, halved if it's chiral and its ligand isn't. A linear complex has the whole molecule's, if that is larger. Other forms, conformers and orbital degeneracy aren't counted. Solutes are at 1 mol/L, and water is the pure liquid.", "energies": "Final energies are single points by PySCF, in the def2-TZVPD basis with density fitting, in SMD's continuum of water at 25 °C, with SMD18's radii for Br and I and at least 2 Å for each metal. Elements past Kr have def2's scalar-relativistic core potentials, and there is no other relativity, no spin–orbit coupling and no counterpoise correction. The second continuum is C-PCM, with 1.2 times the van der Waals radii (1.32 Å for H, and at least 2.4 Å for metals) and no surface tensions. The values in a vacuum are on the same structures. There most ions with two or more negative charges don't bind their last electrons, which only the basis holds in. CCSD(T) is a composite estimate of its basis limit in a vacuum, with ωB97M-V's solvation energy added: Hartree–Fock in quadruple zeta, MP2's correlation extrapolated from triple and quadruple zeta (both by PySCF), and Psi4's DLPNO-CCSD(T) less its local MP2 in triple zeta, with its normal cut-offs, but for a tight one on pairs and looser ones on triples. The bases are jun-cc-pV(n+d)Z for H, B to F and Al to Cl, cc-pwCVnZ for the d block, and aug-cc-pwCVnZ less its highest diffuse shell for the heavier p block, with core potentials from Cu on. The d block's outer cores and the heavier p block's d shells are correlated, and other cores are frozen. On 14 small reactions of ours, the local approximation was 0.014 eV (0.6% of their mean size) from canonical CCSD(T) on average, and at most 0.04 eV (3%), and bound every complex a little too weakly.", "water": "With outer waters, a water molecule's chemical potential is the step from (H₂O)₁₂ to (H₂O)₁₃, by the means of about 16 searches of each. Without them, it's that of one molecule in the continuum, at 55.34 mol/L.", "properties": "Charges, spins and Wiberg's bond orders are of ωB97M-V's orbitals in SMD, in intrinsic atomic orbitals that are built on the free atoms' Hartree–Fock orbitals. The frontier levels are that calculation's too, where the lowest empty one is often a diffuse state, and the dipole is about the centre of mass.", "tests": "Of 464 species that were searched again with twice the starts, 13 came out over 14 kJ/mol lower with outer waters, which is 2.5 powers of ten in a constant, and 13 as much higher. The largest fall was 25 kJ/mol. Of 925 searches of outer waters on ions that had several, 1 ended over 25 kJ/mol above their middle one, or the lower of two. Such a stray is left out, but wouldn't be noticed in a complex with a ligand, which nearly always has only one. In 189 reactions with no outer waters, ωB97M-V/def2-QZVPPD was 2.9 kJ/mol from the main method on average (4.2% of their free energies' mean size). In 189 reactions with no outer waters, ωB97M-V by Psi4 was 0.9 kJ/mol from the main method on average (1.3% of their free energies' mean size).", "runs": "The runs below include those on rival forms, whose warnings needn't apply to the forms that are used."}, "results": [{"model": "with 12 outer waters", "equation": "[Cu(H₂O)₄]⁺ + C₂H₄NO₂⁻ ⇌ [Cu(C₂H₄NO₂)(H₂O)] + 3 H₂O", "known_error": "Against 553 binding constants that were measured, or follow from measured constants, ωB97M-V's values with 12 outer waters were 2.5 powers of ten off on average (50% of their mean size), with a mean error of +1.8. The other methods' average misses were: PBE0-D3(BJ) 3.3, r²SCAN-D4 2.9, CCSD(T) 2.5 (on 131). Between like-charged cases that differ only in the ion or the ligand, the 2741 changes were off by 67% of their measured mean size, and 92% of the 1754 of a power of ten or more had the right sign. Within one oxidation state, the 2708 changes were off by 67% of their measured mean size, and 92% of the 1736 of a power of ten or more had the right sign. The check of ωB97M-V, whose marks were 2 powers of ten, 50% and 85%, was missed. For the 172 with a ligand that we class, like this one, as binding by two donors, the mean error was +2.3, with a standard deviation of 1.8. For the 47 with this case's charges, the mean error was +0.0, with a standard deviation of 2.1. For the 5 with this ion, the mean error was −1.1, with a standard deviation of 1.3. For the 20 with this ligand, the mean error was +0.5, with a standard deviation of 1.9.", "scatter": "Independent searches of one solute's outer waters scatter by about 6 kJ/mol, which here is a standard deviation of about 1.4 in the value.", "log₁₀ K of binding": {"ωB97M-V": 5.6, "PBE0-D3(BJ)": 7.4, "r²SCAN-D4": 7.0, "CCSD(T)": 8.9}, "agreement": "The 4 methods agree in sign, and span 3.3, or 59% of ωB97M-V's value. They share the structures and the model of the water, whose errors aren't in that spread."}, {"model": "with no outer waters", "equation": "[Cu(H₂O)₄]⁺ + C₂H₄NO₂⁻ ⇌ [Cu(C₂H₄NO₂)(H₂O)] + 3 H₂O", "known_error": "Against 553 binding constants that were measured, or follow from measured constants, ωB97M-V's values with no outer waters were 9.3 powers of ten off on average (185% of their mean size), with a mean error of +9.3. The other methods' average misses were: PBE0-D3(BJ) 10.0, r²SCAN-D4 10.1, LC-ωPBE-D3(BJ) 10.4, CCSD(T) 9.1 (on 188). Between like-charged cases that differ only in the ion or the ligand, the 2741 changes were off by 121% of their measured mean size, and 93% of the 1754 of a power of ten or more had the right sign. Within one oxidation state, the 2708 changes were off by 120% of their measured mean size, and 93% of the 1736 of a power of ten or more had the right sign. The check of ωB97M-V, whose marks were 2 powers of ten, 50% and 85%, was missed. For the 172 with a ligand that we class, like this one, as binding by two donors, the mean error was +9.8, with a standard deviation of 4.6. For the 47 with this case's charges, the mean error was +7.4, with a standard deviation of 4.2. For the 5 with this ion, the mean error was +1.9, with a standard deviation of 2.8. For the 20 with this ligand, the mean error was +7.0, with a standard deviation of 3.0.", "log₁₀ K of binding": {"ωB97M-V": 11.5, "PBE0-D3(BJ)": 12.5, "r²SCAN-D4": 13.1, "LC-ωPBE-D3(BJ)": 13.6, "CCSD(T)": 14.8}, "agreement": "The 5 methods agree in sign, and span 3.3, or 29% of ωB97M-V's value. They share the structures and the model of the water, whose errors aren't in that spread.", "in_another_continuum": {"ωB97M-V in C-PCM": 12.8}}], "free_energy's_parts_kJ_per_mol": {"ωB97M-V energy in a vacuum": -395.6, "ωB97M-V SMD solvation": 350.3, "B3LYP-D4 nuclear motion, with spin and symmetry": -20.2, "total with no outer waters": -65.5, "ωB97M-V change to the model with outer waters": 33.7, "total with 12 outer waters": -31.9}, "species": [{"species": "[Cu(H₂O)₄]⁺", "spin": "singlet", "coordination_number": 4, "shape": "tetrahedral", "bonds_to_the_centre": [{"donor": "H₂O", "B3LYP-D4_lengths_Å": [2.13, 2.135, 2.158, 2.171], "ωB97M-V_bond_orders": [0.12, 0.11, 0.1, 0.1]}], "ωB97M-V_charges_e": {"Cu": 0.76, "H₂O, on average": 0.06}, "most_positive_proton": {"on": "O", "ωB97M-V_charge_e": 0.43, "B3LYP-D4_bond_length_Å": 0.97}, "ωB97M-V_levels_eV": {"highest filled": -8.526, "lowest empty": 0.333}, "ωB97M-V_dipole_D": 4.19, "ωB97M-V_SMD_solvation_energy_kJ_per_mol": -285.2, "CCSD_T1_diagnostic": 0.0129, "B3LYP-D4_zero_point_energy_kJ_per_mol": 247.7, "B3LYP-D4_symmetric_stretch_of_the_bonds_to_the_centre_cm⁻¹": 277, "symmetry_number": 12, "searched": {"relaxations by the learned potential": 264, "constitutions ranked by DFT": 9, "forms that DFT began to relax": 6}, "other_forms": [{"form": "[Cu(H₂O)₃]⁺", "spin": "singlet", "shape": "T-shaped", "donors": {"H₂O": 3}, "free_energy_above_it_with_no_outer_waters_kJ_per_mol": {"ωB97M-V": -3.2, "PBE0-D3(BJ)": -3.8, "r²SCAN-D4": -4.4, "LC-ωPBE-D3(BJ)": -6.5}}, {"form": "[Cu(H₂O)₂]⁺", "spin": "singlet", "shape": "linear", "donors": {"H₂O": 2}, "free_energy_above_it_with_no_outer_waters_kJ_per_mol": {"ωB97M-V": -0.9, "PBE0-D3(BJ)": -2.3, "r²SCAN-D4": 0.8, "LC-ωPBE-D3(BJ)": -6.2}}], "forms_compared_with_outer_waters": {"about": "Each is from its own search, and as DFT left it. Their free energies are by ωB97M-V and the learned potential's vibrations, and are unsure by about 10 kJ/mol. ", "forms": [{"form": "[Cu(H₂O)₄]⁺", "spin": "singlet", "shape": "tetrahedral", "donors": {"H₂O": 4}, "free_energy_kJ_per_mol": 0}, {"form": "[Cu(H₂O)₃]⁺", "spin": "singlet", "shape": "trigonal planar", "donors": {"H₂O": 3}, "free_energy_kJ_per_mol": 6}]}, "its_clusters_with_outer_waters": [{"hydrogen_bonds_given_to_the_outer_waters": 8, "hydrogen_bonds_taken_from_them": 4, "ωB97M-V_charge_on_them_e": 0.31, "B3LYP-D4_bonds_to_the_centre_Å": {"H₂O": [2.062, 2.175, 2.176, 2.201]}, "ωB97M-V_chemical_potential_less_that_with_no_outer_waters_kJ_per_mol": -1.8}, {"hydrogen_bonds_given_to_the_outer_waters": 8, "hydrogen_bonds_taken_from_them": 4, "ωB97M-V_charge_on_them_e": 0.32, "B3LYP-D4_bonds_to_the_centre_Å": {"H₂O": [2.064, 2.183, 2.183, 2.208]}, "ωB97M-V_chemical_potential_less_that_with_no_outer_waters_kJ_per_mol": -3.8}]}, {"species": "C₂H₄NO₂⁻", "spin": "singlet", "most_positive_proton": {"on": "N", "ωB97M-V_charge_e": 0.298, "B3LYP-D4_bond_length_Å": 1.021}, "ωB97M-V_most_negative_donor's_charge_e": -0.8, "ωB97M-V_levels_eV": {"highest filled": -9.152, "lowest empty": 1.204}, "ωB97M-V_dipole_D": 8.14, "ωB97M-V_SMD_solvation_energy_kJ_per_mol": -314.9, "CCSD_T1_diagnostic": 0.0159, "B3LYP-D4_zero_point_energy_kJ_per_mol": 174.2, "symmetry_number": 1, "searched": {"relaxations by the learned potential": 132, "constitutions ranked by DFT": 1, "forms that DFT began to relax": 1}, "its_clusters_with_outer_waters": [{"hydrogen_bonds_given_to_the_outer_waters": 0, "hydrogen_bonds_taken_from_them": 6, "ωB97M-V_charge_on_them_e": -0.44, "ωB97M-V_chemical_potential_less_that_with_no_outer_waters_kJ_per_mol": -21.5}, {"hydrogen_bonds_given_to_the_outer_waters": 0, "hydrogen_bonds_taken_from_them": 6, "ωB97M-V_charge_on_them_e": -0.46, "ωB97M-V_chemical_potential_less_that_with_no_outer_waters_kJ_per_mol": -17.7}, {"hydrogen_bonds_given_to_the_outer_waters": 0, "hydrogen_bonds_taken_from_them": 5, "ωB97M-V_charge_on_them_e": -0.42, "ωB97M-V_chemical_potential_less_that_with_no_outer_waters_kJ_per_mol": -10.9}]}, {"species": "[Cu(C₂H₄NO₂)(H₂O)]", "spin": "singlet", "coordination_number": 3, "shape": "distorted T-shaped", "opposite_each_other": ["H₂O and amine N of C₂H₄NO₂"], "bonds_to_the_centre": [{"donor": "amine N of C₂H₄NO₂", "B3LYP-D4_lengths_Å": [1.974], "ωB97M-V_bond_orders": [0.24]}, {"donor": "carboxyl O of C₂H₄NO₂", "B3LYP-D4_lengths_Å": [2.246], "ωB97M-V_bond_orders": [0.07]}, {"donor": "H₂O", "B3LYP-D4_lengths_Å": [1.963], "ωB97M-V_bond_orders": [0.18]}], "ωB97M-V_charges_e": {"Cu": 0.72, "C₂H₄NO₂": -0.82, "H₂O": 0.1}, "most_positive_proton": {"on": "O", "ωB97M-V_charge_e": 0.442, "B3LYP-D4_bond_length_Å": 0.972}, "ωB97M-V_levels_eV": {"highest filled": -8.419, "lowest empty": 0.624}, "ωB97M-V_dipole_D": 15.27, "ωB97M-V_SMD_solvation_energy_kJ_per_mol": -157.5, "CCSD_T1_diagnostic": 0.0186, "B3LYP-D4_zero_point_energy_kJ_per_mol": 247.3, "symmetry_number": 1, "searched": {"relaxations by the learned potential": 528, "constitutions ranked by DFT": 57, "forms that DFT began to relax": 12}, "other_forms": [{"form": "[Cu(C₂H₄NO₂)(H₂O)₂]", "spin": "singlet", "shape": "T-shaped", "donors": {"amine N of C₂H₄NO₂": 1, "H₂O": 2}, "free_energy_above_it_with_no_outer_waters_kJ_per_mol": {"ωB97M-V": 17.0, "PBE0-D3(BJ)": 14.7, "r²SCAN-D4": 13.4, "LC-ωPBE-D3(BJ)": 19.6}}, {"form": "[Cu(C₂H₄NO₂)(H₂O)₃]", "spin": "singlet", "shape": "seesaw", "donors": {"amine N of C₂H₄NO₂": 1, "H₂O": 3}, "free_energy_above_it_with_no_outer_waters_kJ_per_mol": {"ωB97M-V": 24.8, "PBE0-D3(BJ)": 25.8, "r²SCAN-D4": 19.6, "LC-ωPBE-D3(BJ)": 32.2}}], "B3LYP-D4_harmonic_wavenumbers_cm⁻¹": "59 82 91 101 130 165 260 374 425 472 490 568 598 625 712 899 948 1069 1075 1159 1314 1354 1407 1444 1586 1586 1591 3064 3121 3480 3544 3746 3814", "B3LYP-D4_atoms_Å": "Cu 0.000 0.000 0.000; N -0.074 -1.949 0.298; C 1.270 -2.546 0.166; C 2.191 -1.774 -0.792; O 1.872 -0.584 -1.094; O 3.225 -2.367 -1.183; H -0.698 -2.337 -0.416; H -0.487 -2.210 1.196; H 1.218 -3.597 -0.156; H 1.759 -2.528 1.152; O -0.291 1.941 -0.009; H 0.057 2.406 -0.789; H -1.211 2.239 0.084", "forms_compared_with_outer_waters": {"about": "Each is from its own search, and as DFT left it. Their free energies are by ωB97M-V and the learned potential's vibrations, and are unsure by about 10 kJ/mol. ", "forms": [{"form": "[Cu(C₂H₄NO₂)(H₂O)]", "spin": "singlet", "shape": "T-shaped", "donors": {"amine N of C₂H₄NO₂": 1, "carboxyl O of C₂H₄NO₂": 1, "H₂O": 1}, "free_energy_kJ_per_mol": 0}, {"form": "[Cu(C₂H₄NO₂)(H₂O)₃]", "spin": "singlet", "shape": "tetrahedral", "donors": {"amine N of C₂H₄NO₂": 1, "H₂O": 3}, "free_energy_kJ_per_mol": 19}]}, "its_clusters_with_outer_waters": [{"hydrogen_bonds_given_to_the_outer_waters": 3, "hydrogen_bonds_taken_from_them": 5, "ωB97M-V_charge_on_them_e": -0.1, "B3LYP-D4_bonds_to_the_centre_Å": {"amine N of C₂H₄NO₂": [1.954], "carboxyl O of C₂H₄NO₂": [2.364], "H₂O": [1.934]}, "ωB97M-V_chemical_potential_less_that_with_no_outer_waters_kJ_per_mol": -13.0}], "the_first_cluster's_B3LYP-D4_atoms_Å": "Cu 0.000 0.000 0.000; N 0.020 -1.954 -0.048; C 1.385 -2.507 -0.099; C 2.361 -1.626 -0.880; O 1.999 -0.450 -1.177; O 3.480 -2.123 -1.173; H -0.486 -2.215 -0.908; H -0.491 -2.382 0.726; H 1.400 -3.517 -0.538; H 1.782 -2.592 0.925; O -0.229 1.914 0.152; H 0.122 2.383 -0.670; H -1.197 2.153 0.219; O 2.933 0.109 -4.879; H 3.609 -0.496 -4.475; H 3.164 0.189 -5.816; O 0.588 -0.498 -3.589; H 1.338 -0.349 -4.212; H 1.012 -0.437 -2.706; O 1.472 2.511 2.253; H 0.802 2.362 1.545; H 0.956 2.666 3.058; O 2.900 0.128 2.319; H 2.368 0.958 2.307; H 2.291 -0.556 2.004; O -3.073 0.490 -1.846; H -2.674 -0.332 -1.522; H -2.414 0.849 -2.491; O 3.015 1.710 -2.515; H 2.786 0.909 -1.987; H 3.023 1.374 -3.434; O 4.705 -1.416 -3.502; H 4.271 -1.640 -2.639; H 4.942 -2.271 -3.893; O 4.307 -4.610 -0.383; H 3.960 -3.729 -0.669; H 3.758 -5.253 -0.856; O -1.172 1.532 -3.542; H -0.531 0.778 -3.653; H -1.460 1.769 -4.436; O -1.141 -2.521 -2.796; H -2.035 -2.163 -2.910; H -0.550 -1.848 -3.201; O -2.857 2.369 0.128; H -3.035 1.666 -0.550; H -3.321 2.079 0.928; O 0.641 3.043 -2.064; H 1.507 2.607 -2.267; H -0.002 2.622 -2.679"}], "run_times": ["a search by a learned potential (OrbMol-v2, with a cheap continuum), with single points by B3LYP-D4 in C-PCM water in PySCF, 4 runs (3 to 19 atoms): 18 to 307 s each on 8 vCPUs (AMD EPYC).", "relaxation of the likeliest forms by B3LYP-D4 in C-PCM water, in PySCF, 3 runs (3 to 13 atoms): 17 to 305 s each on 4 vCPUs (AMD EPYC).", "a search by a learned potential (OrbMol-v2, with a cheap continuum), with single points and forces by B3LYP-D4 in C-PCM water in PySCF, 3 runs (13 to 19 atoms): 83 to 398 s each on 8 vCPUs (AMD EPYC, Intel Xeon).", "vibrations by B3LYP-D4 in C-PCM water, in PySCF, 6 runs (3 to 13 atoms): 5 to 386 s each on 4 vCPUs (AMD EPYC, Intel Xeon).", "def2-TZVPD single points in PySCF, in four functionals in SMD water, and in ωB97M-V also in C-PCM and a vacuum, 10 runs (3 to 19 atoms): 11 to 479 s each on 4 vCPUs (AMD EPYC).", "a search of outer waters by a learned potential (OrbMol-v2, with a cheap continuum), 9 runs (45 to 55 atoms): 450 to 1,387 s each on 32 vCPUs (AMD EPYC, Intel Xeon).", "relaxation with outer waters by B3LYP-D4 in C-PCM water, in PySCF, 9 runs (45 to 55 atoms): 387 to 1,120 s each on 16 vCPUs (AMD EPYC, Intel Xeon).", "def2-TZVPD single points in PySCF, in three functionals in SMD water, 8 runs (45 to 49 atoms): 602 to 1,025 s each on 16 vCPUs (AMD EPYC).", "vibrations with outer waters by B3LYP-D4 in C-PCM water, in PySCF, 9 runs (45 to 49 atoms): 1,102 to 2,257 s each on 32 vCPUs (AMD EPYC).", "relaxation of the likeliest forms by B3LYP-D4 in C-PCM water, in PySCF, 2 runs (16 to 19 atoms): 163 to 351 s each on 8 vCPUs (AMD EPYC).", "vibrations by B3LYP-D4 in C-PCM water, in PySCF, 2 runs (16 to 19 atoms): 253 to 358 s each on 16 vCPUs (AMD EPYC, Intel Xeon).", "def2-TZVPD single points in PySCF, in three functionals in SMD water (55 atoms): 630 s on 32 vCPUs (AMD EPYC)."]}